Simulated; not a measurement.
{"formula": "Cu2P2O7", "space_group": "C2/m", "property": "infrared spectrum", "method": {"name": "r²SCAN, from the harmonic vibrations at Γ and the Born charges, with those charges from Berry phases, and with the electronic permittivity in HSE06", "program": "dft", "known_error": "In our tests of r²SCAN on 200 measured infrared and Raman lines of 41 crystals, half of the frequencies were within 1.6% and nine in ten within 7%, soft ones worst, but no intensity was compared with a measurement; none of those tests was on a magnet."}, "notes": ["In our tests HSE06's electronic permittivity was 5% below the measured one in MnO, and 7 to 25% below PBEsol+U's in four oxides.", "By symmetry, the optical modes are 8Ag + 7Bg, seen in Raman spectra alone; and 6Au + 9Bu, seen in infrared spectra alone.", "The lines are at their harmonic, transverse frequencies. Stability away from Γ wasn't calculated. Intensities are areas, averaged over directions and for a mole of the formula as it's written. A relative one has the largest as 100, and is null where symmetry forbids the line. Brackets give the direction of the field that is absorbed. Only the main shares of the kinetic energy are given. A line with no motion named may still stretch bonds.", "The remaining notes are on the crystal's structure and ground state.", "r²SCAN can choose the wrong magnetic order, or give one to a crystal that really has none."], "caution": "Some of these results are doubtful; see the notes after them.", "structure": {"cell": {"a": 6.947, "b": 8.122, "c": 4.576, "beta": 110.08}, "sites": [["Cu", "4g", 0, 0.3118, 0], ["P", "4i", 0.199, 0, 0.4085], ["O", "2c", 0, 0, 0.5], ["O", "4i", 0.3786, 0, 0.7223], ["O", "8j", 0.2018, 0.1551, 0.2275]], "relaxed_in": "r²SCAN", "starting_structure": "a calculated one from the Materials Project"}, "values": {"infrared_active_lines": 15, "strongest_line_cm-1": 1042, "its_intensity_km_per_mol": 2333, "total_intensity_km_per_mol": 8958, "highest_polar_longitudinal_frequency_cm-1": 1254, "lines": [{"frequency_cm-1": 71, "symmetry": "Au (∥ b)", "relative_intensity": 0, "raman_active": false, "kinetic_energy": "O 92%", "motion": "bends P₂O₇ groups"}, {"frequency_cm-1": 85, "symmetry": "Bu (⊥ b)", "relative_intensity": 4, "raman_active": false, "kinetic_energy": "O 57%, Cu 33%"}, {"frequency_cm-1": 91, "symmetry": "Bg", "relative_intensity": null, "raman_active": true, "kinetic_energy": "Cu 97%"}, {"frequency_cm-1": 147, "symmetry": "Bu (⊥ b)", "relative_intensity": 3, "raman_active": false, "kinetic_energy": "O 65%, Cu 29%"}, {"frequency_cm-1": 153, "symmetry": "Bg", "relative_intensity": null, "raman_active": true, "kinetic_energy": "Cu 73%, O 21%"}, {"frequency_cm-1": 204, "symmetry": "Au (∥ b)", "relative_intensity": 4, "raman_active": false, "kinetic_energy": "O 82%, Cu 16%", "motion": "bends P₂O₇ groups"}, {"frequency_cm-1": 208, "symmetry": "Ag", "relative_intensity": null, "raman_active": true, "kinetic_energy": "Cu 63%, O 25%"}, {"frequency_cm-1": 212, "symmetry": "Bg", "relative_intensity": null, "raman_active": true, "kinetic_energy": "O 88%", "motion": "turns P₂O₇ groups"}, {"frequency_cm-1": 314, "symmetry": "Ag", "relative_intensity": null, "raman_active": true, "kinetic_energy": "O 74%, Cu 18%"}, {"frequency_cm-1": 317, "symmetry": "Bu (⊥ b)", "relative_intensity": 15, "raman_active": false, "kinetic_energy": "O 49%, Cu 42%"}, {"frequency_cm-1": 352, "symmetry": "Ag", "relative_intensity": null, "raman_active": true, "kinetic_energy": "O 92%", "motion": "bends P₂O₇ groups"}, {"frequency_cm-1": 355, "symmetry": "Bg", "relative_intensity": null, "raman_active": true, "kinetic_energy": "O 82%, P 17%", "motion": "bends P₂O₇ groups"}, {"frequency_cm-1": 391, "symmetry": "Bu (⊥ b)", "relative_intensity": 2, "raman_active": false, "kinetic_energy": "O 93%", "motion": "bends P₂O₇ groups"}, {"frequency_cm-1": 401, "symmetry": "Ag", "relative_intensity": null, "raman_active": true, "kinetic_energy": "O 71%"}, {"frequency_cm-1": 402, "symmetry": "Au (∥ b)", "relative_intensity": 8, "raman_active": false, "kinetic_energy": "O 49%, Cu 34%, P 17%", "motion": "stretches Cu–O"}, {"frequency_cm-1": 421, "symmetry": "Bg", "relative_intensity": null, "raman_active": true, "kinetic_energy": "O 65%, Cu 27%", "motion": "turns P₂O₇ groups"}, {"frequency_cm-1": 452, "symmetry": "Au (∥ b)", "relative_intensity": 5, "raman_active": false, "kinetic_energy": "O 97%", "motion": "bends P₂O₇ groups"}, {"frequency_cm-1": 499, "symmetry": "Bu (⊥ b)", "relative_intensity": 6, "raman_active": false, "kinetic_energy": "O 62%, P 33%", "motion": "bends P₂O₇ groups"}, {"frequency_cm-1": 528, "symmetry": "Bu (⊥ b)", "relative_intensity": 39, "raman_active": false, "kinetic_energy": "O 57%, P 38%", "motion": "bends P₂O₇ groups"}, {"frequency_cm-1": 529, "symmetry": "Ag", "relative_intensity": null, "raman_active": true, "kinetic_energy": "O 58%, P 38%", "motion": "bends P₂O₇ groups"}, {"frequency_cm-1": 578, "symmetry": "Bg", "relative_intensity": null, "raman_active": true, "kinetic_energy": "O 83%, P 16%", "motion": "bends P₂O₇ groups"}, {"frequency_cm-1": 594, "symmetry": "Au (∥ b)", "relative_intensity": 14, "raman_active": false, "kinetic_energy": "O 83%, P 17%", "motion": "bends P₂O₇ groups"}, {"frequency_cm-1": 717, "symmetry": "Ag", "relative_intensity": null, "raman_active": true, "kinetic_energy": "P 64%, O 36%", "motion": "stretches P–O symmetrically"}, {"frequency_cm-1": 931, "symmetry": "Bu (⊥ b)", "relative_intensity": 48, "raman_active": false, "kinetic_energy": "O 82%, P 18%", "motion": "stretches P–O"}, {"frequency_cm-1": 1025, "symmetry": "Ag", "relative_intensity": null, "raman_active": true, "kinetic_energy": "O 68%, P 32%", "motion": "stretches P–O"}, {"frequency_cm-1": 1042, "symmetry": "Bu (⊥ b)", "relative_intensity": 100, "raman_active": false, "kinetic_energy": "O 66%, P 34%", "motion": "stretches P–O antisymmetrically"}, {"frequency_cm-1": 1078, "symmetry": "Ag", "relative_intensity": null, "raman_active": true, "kinetic_energy": "O 77%, P 23%", "motion": "stretches P–O"}, {"frequency_cm-1": 1106, "symmetry": "Bu (⊥ b)", "relative_intensity": 37, "raman_active": false, "kinetic_energy": "O 95%", "motion": "stretches P–O antisymmetrically"}, {"frequency_cm-1": 1123, "symmetry": "Au (∥ b)", "relative_intensity": 99, "raman_active": false, "kinetic_energy": "O 60%, P 40%", "motion": "stretches P–O antisymmetrically"}, {"frequency_cm-1": 1131, "symmetry": "Bg", "relative_intensity": null, "raman_active": true, "kinetic_energy": "O 58%, P 42%", "motion": "stretches P–O antisymmetrically"}]}, "ground_state": {"method": "r²SCAN", "program": "dft", "energy_above_hull_meV_per_atom": 0, "magnetic_order": "antiferromagnetic"}, "notes_on_the_results": {"notes": ["The second strongest line, at 1123 cm⁻¹, is 99% as strong as the strongest, so a small error could make them change places.", "The Born charges, as means over directions and each element's atoms, are 2.19 for Cu, 4.13 for P and −1.81 for O.", "The remaining notes are on the crystal's structure and ground state.", "Without a U, the gap in r²SCAN of a compound with moments on an open d shell can be several times too narrow."]}, "run_times": {"this_property": ["r²SCAN finite-difference Γ-point phonons with their ground state (22 atoms, 60 k-points, spin-polarised): 17 min on 16 vCPUs (AMD EPYC).", "r²SCAN single point with Berry-phase polarisation, 20 runs (22 atoms, 140 k-points, spin-polarised): 61 s to 2.2 min each on 16 vCPUs (AMD EPYC), summing to 38 min.", "HSE06 single point (22 atoms, 20 k-points, spin-polarised): 24 s on 16 vCPUs (AMD EPYC).", "HSE06 DFPT permittivity and Born charges with their ground state (22 atoms, 20 k-points, spin-polarised): 13 min on 32 vCPUs (AMD EPYC).", "Together these used 22 vCPU-hours."]}}